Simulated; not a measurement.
{"formula": "Ba3Bi2TeO9", "space_group": "P-3c1", "property": "an insulator's quasiparticle gap, as photoemission measures it", "method": {"name": "G₀W₀, starting from the crystal as relaxed in r²SCAN", "program": "dft", "settings": {"start": "HSE06"}, "as_run": ["G₀W₀ from HSE06, by the DFT code, on the structure that r²SCAN relaxed in the DFT code, with the screening's full dependence on frequency and without spin–orbit coupling or phonons."], "by_quantity": ["band gap, least direct gap: G₀W₀ from HSE06"], "in_general": "One step of many-body perturbation theory corrects a starting functional's band edges for screened exchange and correlation. Excitons, phonons and spin–orbit coupling, which usually lower absorption edges, are left out. Started from r²SCAN it averaged 0.1 eV above 24 simple solids' measured gaps, and started from HSE06 0.3, scattering by 0.2. From r²SCAN, shallow filled d levels left gaps too narrow, by 1.4 eV in CuCl and 0.5 in ZnO, probably partly because our basis is incomplete. The DFT code calculates the quasiparticle levels. Our own scripts extrapolate them in plane waves and k-points, interpolate the corrections onto the crystal's denser bands, and for heavy atoms may estimate spin–orbit coupling from its effect in r²SCAN."}, "notes": ["G₀W₀ from HSE06, by the DFT code, on the structure that r²SCAN relaxed in the DFT code, with the screening's full dependence on frequency and without spin–orbit coupling or phonons."], "caution": "Some of these results are doubtful; see the notes after them.", "structure": {"cell": {"a": 6.212, "c": 14.819}, "sites": [["Ba", "2a", 0, 0, 0.25], ["Ba", "4d", "1/3", "2/3", 0.081], ["Bi", "4d", "1/3", "2/3", 0.3324], ["Te", "2b", 0, 0, 0], ["O", "6f", 0.4459, 0, 0.25], ["O", "12g", 0.0759, 0.2857, 0.9248]], "relaxed_in": "r²SCAN", "starting_structure": "a measured one from the Crystallography Open Database"}, "values": {"band_gap_by_G₀W₀_from_HSE06_in_eV": 3.86, "least_direct_gap_by_G₀W₀_from_HSE06_in_eV": 4.03, "excess_of_the_least_direct_gap_over_the_band_gap_by_G₀W₀_from_HSE06_in_eV": 0.16}, "notes_on_the_results": {"notes": ["Band gap by G₀W₀: 3.86 eV, indirect, from a point near k = (0.01, 0.25, 0.11) to Γ. At their nearest, the two edges' k-points lie 0.30 Å⁻¹ apart. The least direct gap is 4.03 eV, at Γ. Here k is in the reciprocal axes of the conventional cell.", "In HSE06, G₀W₀'s two edge states lie 3.14 eV apart. With bare exact exchange in place of HSE06's exchange and correlation they would lie 9.2 eV apart, so screening takes back 5.3 eV. The quasiparticles' weights Z are 0.80 at the top and 0.84 at the bottom.", "Convergence: 9 k-points, with the screening and the empty bands cut off at 100 eV, give an unconverged 3.40 eV. Extrapolating the mesh, from 4 and 9 points, changes that by −0.01 eV. Extrapolating the basis, by runs with harder PAW files and cutoffs of up to 260 eV on a coarser mesh, from r²SCAN, and by a remainder that is fitted to higher cutoffs in small cells, changes it by +0.47 eV. An edge lies between the mesh's points, where the correction is interpolated. The numerical error is about ±0.09 eV, mostly from the basis.", "Spin–orbit coupling narrows r²SCAN's gap by 0.84 eV."], "on_the_method": {"caveats": ["An edge lies between the mesh's points, where the correction is interpolated. The numerical error is about ±0.09 eV, mostly from the basis."], "uncertainty_of_the_calculation": {"band gap": "0.09 eV"}}}, "run_times": {"this_calculation": ["G₀W₀@HSE06 quasiparticle energies with their ground state (30 atoms, 4 k-points, 1,255 bands, 100 eV screening cutoff): 71 s on 4 vCPUs (Intel Xeon).", "G₀W₀@HSE06 quasiparticle energies with their ground state (30 atoms, 9 k-points, 1,255 bands, 100 eV screening cutoff): 38 s on 16 vCPUs (AMD EPYC).", "G₀W₀@r²SCAN quasiparticle energies with their ground state, 2 runs (30 atoms, 1 k-point): 15 s (1,255 bands, 100 eV screening cutoff) and 41 s (1,356 bands, 105 eV screening cutoff) on 4 vCPUs (Intel Xeon).", "G₀W₀@r²SCAN quasiparticle energies with their ground state (30 atoms, 1 k-point, 2,529 bands, 165 eV screening cutoff): 37 s on 16 vCPUs (Intel Xeon).", "G₀W₀@r²SCAN quasiparticle energies with their ground state (30 atoms, 1 k-point, 4,860 bands, 260 eV screening cutoff): 71 s on 60 vCPUs (AMD EPYC).", "r²SCAN single point with band energies, 2 runs (30 atoms, 36 k-points, bands at 2 k-points): 11 to 15 s each on 4 vCPUs (Intel Xeon).", "r²SCAN+SOC single point with band energies (30 atoms, 36 k-points, with a search for the band edges over many further k-points): 32 s on 16 vCPUs (AMD EPYC).", "Together these used 1.8 vCPU-hours."]}}